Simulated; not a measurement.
{"property": "capture of carriers at a defect's level", "host": "α-quartz SiO₂", "formula": "SiO2", "space_group": "P3_221", "defect": "C on a site of O next to Ga on a site of Si", "symbol": "C_O–Ga_Si", "level": "(+1/0)", "method": "Every value is calculated by DFT, and not measured, in our plane-wave PAW DFT code. Each is under its method's name: the screened hybrid HSE06; DD-r²SCAN, which is r²SCAN with a share of 1/ε∞ = 0.417 of unscreened exact exchange; the middle-range hybrid HISS; or plain r²SCAN, whose gap is too narrow. The cell has 144 sites, on r²SCAN's lattice, with one mean-value k-point and smooth cutoffs centred on 510 eV (HSE06 and HISS) and 540 eV (DD-r²SCAN and r²SCAN). Each charge's start came from a search of many sites, shapes and spins in r²SCAN and HSE06, on an earlier build. HSE06 relaxed those starts. To find two states that a downhill path joins, one charge's structure is then given the other charge and relaxed. Each method relaxed both states at those spins, and followed each along the line through the minima, with closed shells kept unpolarised. Lower electronic states were searched for at both minima's structures, and not at the other points. The points take a looser SCF tolerance than the default, which moved a test's energy by under 0.2 meV. Where the carrier leaves its orbital on the defect, the difference of the two curves is extended as a straight line. Levels have Kumagai and Oba's correction (Phys. Rev. B 89, 195205), and count from that method's own band edges. The ions beyond the cell are added, as a second vibration that a point charge displaces, to the relaxation energies, Huang–Rhys factors, light, barriers and cross-sections. Cross-sections follow Alkauskas, Yan and Van de Walle (Phys. Rev. B 90, 075202), on each method's anharmonic curves. All take HSE06's electron–phonon coupling with the bands within 26 meV of the edge, uncorrected for the cell's charge, and a point charge's Sommerfeld factor at HSE06's harmonic mean mass. That analysis is by our own code. There is no spin–orbit coupling, dispersion term, vibrational entropy or narrowing of the gap by vibrations.", "lab_check": {"result": "This kind missed most of the marks that were set before it was compared with measurements. Only its levels passed. The figures are HSE06's, mostly for Si, Ge and GaN, and no gate oxide or silicon nitride was checked.", "levels": "Passed in HSE06 and DD-r²SCAN, and missed in the other two. 55 of 57 were found, and missed by 0.13 eV on average (10% of the gap), and by up to 0.67. DD-r²SCAN's missed by 0.13, HISS's by 0.18 and r²SCAN's by 0.28. Differences within a host missed by 0.14 eV, which is 90% of their mean size, though those over 0.2 eV had the right sign in 93% of pairs. The only three in oxides (Ga₂O₃ and ZnO) were all about 0.4 eV too shallow (34 to 71% of their depth). HSE06's gaps of GaN and AlN are 8% too narrow, and the other hybrids' 5 to 16% too wide. Oxides' gaps may be further off.", "relaxation_energies": "Missed. 20 were too large by 0.17 eV on average (53% of the measured mean), as an offset and not a factor, and the other hybrids' were larger still. In GaN about 0.07 eV of that comes from how the measured ones are defined. Changes within a host were good to 28%, and those over 0.1 eV had the right sign in 96% of pairs. Ten phonon energies were 37% too low, largely as they leave out the ions beyond the cell.", "light": "Missed. All 16 energies were too low, by 0.45 eV on average (17%; DD-r²SCAN's missed by 12% and HISS's by 11%) and by up to 1.3 in ZnO, though changes over 0.2 eV within a host all had the right sign. Ten widths in GaN were within 11% on average, but their order was unreliable.", "cross_sections": "Missed badly. 30 of 44 got a value. The 16 that release under three times their relaxation energy were off by a median factor of 10, and by up to 10⁵. The other 14 were off by a median factor of about 6,000, and by up to 10¹⁰ or more, nearly all too low, as were all 7 at attractive centres.", "barriers": "Missed. The cross-sections' own had a value for only 11, which missed by 0.02 eV on average, or as much as their size. Of the 16 classical barriers on the curves, 8 were under 0.1 eV, and the rest were 0.12 to 2.3 eV. So a high barrier or a small cross-section here doesn't show that the real capture is slow."}, "known_error": "A random sample, of 69 levels of 25 defects, was repeated in HSE06 in a cell about twice as large, at one k-point. In gaps over 2 eV the levels moved by 0.3% of the gap on average, the relaxation energies by 1.5% of their mean and the barriers by 5% of theirs. In narrower gaps those were 1.3%, 7% and 27%, the last mostly in a few cases. Cross-sections typically moved under twofold, but at worst by over 10⁵ (in Ge). By the later, fuller set of those repeats, about one in nine distances between the minima, and one in seven Huang–Rhys factors, moved by 10% or more. Searching 26 crossings in all coordinates changed their barriers by about 20% of their mean, and lowered 5 by over 0.1 eV. In a small cell, VASP's HSE06 repeated 172 sums of the two relaxation energies to 0.3% of their mean in the wider gaps, and to 0.5% in the narrower. In one more it ended in another electronic state, and was 55% higher. A barrier that rests on an extended curve is rough. Searching 61 defects again, with three times the random moves, found a lower state at 7 of their 183 stable charges (4%).", "definitions": "Q is the mass-weighted distance along the straight line from the higher charge's minimum (x = 0) to the lower's (x = 1). A charge's relaxation energy is its energy at the other's structure above its own minimum. Its phonon energy is from the cell's curvature along Q about that minimum, and its Huang–Rhys factor counts the phonons in its relaxation. A barrier on the curves is the least classical energy at which the two states meet, with the carrier at its band's edge. Tunnelling or a crossing off the line can make a real activation energy far lower, and a repulsive centre's field adds to it. Marcus's is (released − λ)²/4λ, for the mean relaxation energy λ, where the two are within twofold. A capture is inverted if it releases more than the final charge's relaxation energy. Light's energies are vertical ones, between the level and that band's edge. They're given where they lie in the gap and both charges keep the carrier on the defect, and don't show that it glows. A width is at half height, for a Gaussian. It takes one vibration along the line for all those in the cell, and so is narrower than they would give wherever soft and stiff ones both take part. A cross-section is for direct capture by many phonons alone, into one final structure, and is the coefficient over √(3kT/m), with the density-of-states mass. It leaves out capture through excited or hydrogen-like states, other vibrations, Auger capture and light, so a real one can be far larger. The carrier is taken to be in its band, though many oxides trap holes by themselves. A host's atom between the sites, with an empty site beside it, has sometimes just swung aside by about 1 Å, with its bonds whole. A small v is a vacancy.", "notes_with_values_in_HSE06_unless_they_name_another_method": ["Some of these results are doubtful; see the notes after them."], "band_gap_eV": {"HSE06": 7.82, "DD-r²SCAN": 10.58, "HISS": 8.97, "r²SCAN": 6.61}, "level_above_valence_band_eV": {"HSE06": 3.24, "DD-r²SCAN": 4.7, "HISS": 3.81, "r²SCAN": 2.31}, "distance_between_the_minima_u½Å": {"HSE06": 3.78, "DD-r²SCAN": 4.57, "HISS": 4.31, "r²SCAN": 3.51}, "longest_move_of_an_atom_Å": {"HSE06": 0.32, "DD-r²SCAN": 0.38, "HISS": 0.36, "r²SCAN": 0.3}, "part_of_each_relaxation_energy_from_ions_beyond_the_cell_eV": 0.33, "states": [{"charge": 1, "net_spin_μB": 0, "structure_in_HSE06": "One Ga lies between the sites, with 3 O at 1.75 to 2.28 Å and 1 C at 2.01 Å. A 2-fold site of O is empty, 1.07 Å from the C and 1.73 Å from the Ga. The two empty sites are 1.61 Å apart. Those two atoms are 2.01 Å apart.", "relaxation_energy_eV": {"HSE06": 1.45, "DD-r²SCAN": 1.57, "HISS": 1.53, "r²SCAN": 1.36}, "phonon_energy_meV": {"HSE06": 26, "DD-r²SCAN": 24, "HISS": 24, "r²SCAN": 27}, "Huang_Rhys_factor": {"HSE06": 45.0, "DD-r²SCAN": 55.0, "HISS": 52.0, "r²SCAN": 41.0}}, {"charge": 0, "net_spin_μB": 1, "structure_in_HSE06": "One C lies between the sites, with 1 O at 1.37 Å, 1 Si at 1.83 Å and 1 Ga at 1.89 Å. One Ga lies 0.79 Å from a 4-fold site of Si, with 2 O at 1.75 to 1.77 Å and 1 C at 1.89 Å. A 2-fold site of O is empty, 1.16 Å from the C and 1.66 Å from the Ga. Those two atoms are 1.89 Å apart.", "relaxation_energy_eV": {"HSE06": 1.52, "DD-r²SCAN": 1.65, "HISS": 1.61, "r²SCAN": 1.44}, "phonon_energy_meV": {"HSE06": 28, "DD-r²SCAN": 25, "HISS": 25, "r²SCAN": 29}, "Huang_Rhys_factor": {"HSE06": 45.0, "DD-r²SCAN": 56.0, "HISS": 53.0, "r²SCAN": 41.0}}], "electron_capture": {"reaction": "C_O–Ga_Si(+1) + e⁻ → C_O–Ga_Si(0)", "centre": "attractive", "energy_released_eV": {"HSE06": 4.59, "DD-r²SCAN": 5.88, "HISS": 5.16, "r²SCAN": 4.29}, "barrier_on_the_curves_eV": {"DD-r²SCAN": "over 2.5", "HISS": "over 2.5"}, "Marcus's_barrier_eV": {"HSE06": 1.63, "DD-r²SCAN": "over 2.5", "HISS": 2.05, "r²SCAN": 1.49}, "emitted_light_eV": {"HSE06": 3.07, "DD-r²SCAN": 4.23, "HISS": 3.55, "r²SCAN": 2.85}, "its_width_at_0_K_eV": {"HSE06": 0.62, "DD-r²SCAN": 0.62, "HISS": 0.62, "r²SCAN": 0.62}, "absorbed_light_that_frees_the_carrier_eV": {"HSE06": 6.04, "DD-r²SCAN": 7.45, "HISS": 6.7, "r²SCAN": 5.65}, "doubts_on_the_cross_section": "In HSE06 the capture releases over three times its relaxation energy, where one vibration gives far too little, and other routes usually take over. An attractive centre often captures much faster through its hydrogen-like states.", "direct_multiphonon_cross_section_at_300_K_cm²": {"HSE06": "under 1e-24", "DD-r²SCAN": "under 1e-24", "HISS": "under 1e-24", "r²SCAN": 1.6e-24}, "in_HSE06": {"coupling_eV_per_u½Å": 0.036, "coupling_taken_at": "C_O–Ga_Si(0)", "Sommerfeld_factor_at_300_K": 25.0}}, "hole_capture": {"reaction": "C_O–Ga_Si(0) + h⁺ → C_O–Ga_Si(+1)", "centre": "neutral", "energy_released_eV": {"HSE06": 3.24, "DD-r²SCAN": 4.7, "HISS": 3.81, "r²SCAN": 2.31}, "Marcus's_barrier_eV": {"HSE06": 0.52, "DD-r²SCAN": 1.48, "HISS": 0.8, "r²SCAN": 0.15}, "emitted_light_eV": {"HSE06": 1.79, "DD-r²SCAN": 3.13, "HISS": 2.28, "r²SCAN": 0.96}, "its_width_at_0_K_eV": {"HSE06": 0.61, "DD-r²SCAN": 0.61, "HISS": 0.61, "r²SCAN": 0.6}, "absorbed_light_that_frees_the_carrier_eV": {"HSE06": 4.75, "DD-r²SCAN": 6.35, "HISS": 5.42, "r²SCAN": 3.76}, "direct_multiphonon_cross_section_at_300_K_cm²": {"HSE06": 1.2e-21, "DD-r²SCAN": "under 1e-24", "HISS": 3.7e-24, "r²SCAN": 2.1e-18}, "in_HSE06": {"coupling_eV_per_u½Å": 0.0092, "coupling_taken_at": "C_O–Ga_Si(0)", "Sommerfeld_factor_at_300_K": 1.0, "coefficient_at_300_K_cm³_per_s": 6.8e-15, "cross_section_cm²": {"150 K": 2.2e-22, "450 K": 6.3e-21}, "its_activation_energy_near_300_K_eV": 0.09}}, "agreement_between_methods": {"the_level_lies": {"in the gap's lower half": "HSE06, DD-r²SCAN, HISS and r²SCAN"}, "the_lower_barrier_on_the_curves_is": {"the hole's": "HSE06, DD-r²SCAN, HISS and r²SCAN"}, "the_electron's_capture_is": {"inverted": "HSE06, DD-r²SCAN, HISS and r²SCAN"}, "the_hole's_capture_is": {"inverted": "HSE06, DD-r²SCAN, HISS and r²SCAN"}, "range_of_λ_among_the_hybrids_as_percent_of_its_mean": 8}, "atoms_in_HSE06": {"orbital_that_takes_the_carrier": "By Löwdin's projections at x = 0.5 and one k-point, which can make like atoms differ, it has 67% on C1 (mostly p) and 18% on O1 (mostly p), and 0% on the half of the atoms that is furthest from the defect.", "bonds_and_near_distances_that_change_most_Å_from_+1_to_0": ["O5–Ga1 2.284 → 2.758", "Si2–O1 1.777 → 1.640", "C1–Ga1 2.014 → 1.895", "O1–C1 1.263 → 1.373", "Si1–C1 1.939 → 1.834", "Si3–O5 1.704 → 1.652"], "columns": "atom | place at x = 0, in Å from the defect's middle | move to x = 1, in Å | moments at x = 0 and 1, in μB | Bader charges likewise", "nearest_atoms": ["C1 | -0.14 -0.20 -0.88 | -0.02 -0.03 -0.11 | 0.00 0.62 | 0.06 -0.53", "Ga1 | 0.24 0.09 1.08 | 0.03 -0.23 -0.22 | 0.00 0.05 | 1.81 1.75", "O1 | 0.21 -1.32 -1.34 | -0.13 -0.20 -0.03 | 0.00 0.15 | -1.35 -1.43", "Si1 | -1.20 1.14 -1.79 | 0.03 -0.07 0.00 | 0.00 0.09 | 3.25 3.26", "O2 | 1.98 -0.14 1.10 | 0.02 -0.01 0.01 | 0.00 0.00 | -1.49 -1.50", "O4 | -1.82 2.05 -0.63 | 0.02 -0.01 -0.03 | 0.00 0.01 | -1.67 -1.68", "O5 | -0.40 1.79 2.46 | -0.03 0.11 0.11 | 0.00 0.00 | -1.64 -1.67", "Si2 | 1.20 -2.77 -1.60 | -0.08 0.01 -0.04 | 0.00 0.02 | 3.34 3.34", "Si3 | -1.32 1.31 3.81 | -0.01 0.04 0.03 | 0.00 0.00 | 3.34 3.34"]}, "curves_in_HSE06": {"columns": "x | Q in u½Å | the cell's energy in eV above its own minimum, of C_O–Ga_Si(+1) | of C_O–Ga_Si(0). Brackets mark a point that the curve leaves out, as one charge's electrons are changing their state there or before it, and a dash one that wasn't obtained.", "points": ["-1.27 | -4.81 | 2.683 | (6.297)", "-1.00 | -3.77 | 1.458 | 4.677", "-0.69 | -2.62 | 0.634 | 3.300", "-0.35 | -1.34 | 0.152 | 2.118", "0.00 | 0.00 | 0.000 | 1.184", "0.25 | 0.95 | 0.071 | 0.682", "0.50 | 1.89 | 0.280 | 0.312", "0.75 | 2.84 | 0.627 | 0.080", "1.00 | 3.78 | 1.116 | 0.000", "1.33 | 5.04 | 1.996 | 0.153", "1.65 | 6.26 | 3.105 | 0.613", "1.98 | 7.48 | 4.468 | 1.409", "2.31 | 8.74 | 6.119 | 2.604"]}, "host_crystal": {"primitive_cell_Å": ["4.9192 0.0000 0.0000", "-2.4596 4.2602 0.0000", "0.0000 0.0000 5.4160"], "supercell_matrix": [[-2, 1, 0], [-2, -3, 0], [2, 1, 2]], "nearest_image_Å": 13, "means_over_directions_in_r²SCAN": {"optical_permittivity": 2.4, "static_permittivity": 4.5, "mean_longitudinal_optical_phonon_meV": 124}, "masses_of_one_band_and_valley_in_HSE06": {"electron": {"density_of_states": 0.49, "harmonic_mean": 0.49}, "hole": {"density_of_states": 4.2, "harmonic_mean": 3.0}}}, "notes_on_the_results": {"notes_with_values_in_HSE06_unless_they_name_another_method": ["This C_O–Ga_Si(+1) lies 0.74 eV above the lowest that was found at that charge, and so is metastable. The level between the two charges' lowest states is at 3.98 eV from the valence band's edge.", "In C_O–Ga_Si(+1), C has left its site.", "In C_O–Ga_Si(+1), Ga has left its site.", "In C_O–Ga_Si(0), C has left its site.", "A level that involves a strongly relaxed state can depend on the cell. "]}, "run_times": ["HSE06 relaxation and search for lower electronic states in our DFT code, 4 runs (144 atoms): 17 to 33 s each on one H100.", "HSE06 in our DFT code: both charges' relaxations, the points of both curves, and the searches for lower electronic states (144 atoms): 158 s on one H100.", "HSE06 relaxation of the perfect supercell, and band edges in the primitive cell, in our DFT code (144 atoms): 15 s on one H200.", "HSE06 electron–phonon couplings with the band edges in our DFT code (144 atoms): 105 s on one H100.", "DD-r²SCAN in our DFT code: both charges' relaxations, the points of both curves, and the searches for lower electronic states (144 atoms): 187 s on one H100.", "DD-r²SCAN relaxation of the perfect supercell, and band edges in the primitive cell, in our DFT code (144 atoms): 14 s on one H200.", "HISS in our DFT code: both charges' relaxations, the points of both curves, and the searches for lower electronic states (144 atoms): 183 s on one H100.", "HISS relaxation of the perfect supercell, and band edges in the primitive cell, in our DFT code (144 atoms): 24 s on one H200.", "r²SCAN in our DFT code: both charges' relaxations, the points of both curves, and the searches for lower electronic states (144 atoms): 790 s on 32 vCPUs (AMD EPYC 9755).", "r²SCAN relaxation of the perfect supercell, and band edges in the primitive cell, in our DFT code (144 atoms): 10 s on 32 vCPUs (AMD EPYC)."]}